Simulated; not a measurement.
{"step": "Mo(PF3)4* → Mo(PF3)3* + PF3*", "face": "Mo₅Si₃(110)", "about": "Part of a network of reactions for the thermal atomic layer deposition of Mo5Si3 on itself. The slab was cut from the crystal at rev-vdW-DF2's lattice (a = 9.661, c = 4.905 Å), and is 6.8 Å thick, with its lowest 39% of atoms held and Si outermost. In rev-vdW-DF2 it had the lowest surface energy of 18 endings of 3 low-index faces that aren't polar, each in its smallest cell, at chemical potentials midway between those of the film's equilibria with its two neighbouring solids. In rev-vdW-DF2's tests of this slab with Cl, CO and an adatom, a finer k-mesh than the energies' moved an energy of adsorption by up to 0.01 eV (0.7%), a wider cell (where the site was the same) by 0.010 eV (0.5%), and more held layers by 0.11 eV (5.8%), where the percentages are of those energies' mean size.", "method": "Plane-wave PAW DFT in our DFT code. rev-vdW-DF2 made the structures and vibrations, from starts that learned potentials proposed, and r²SCAN+rVV10, optB88-vdW and RPBE are single points on those structures. optB88-vdW is close kin to rev-vdW-DF2, so their agreement shows little, and RPBE has no dispersion, so it binds large fragments too weakly. A star marks what is adsorbed. Each fragment is alone in its cell on a clean face, where a film that grows is crowded and rough. Energies are electronic, with no zero-point energy unless they say so. The slab is Mo50Si40, with its lowest 35 atoms held, in a cell of 1.68 nm² by 25 Å, with a dipole correction. Its k-mesh is 2×2 shifted for structures and 3×3 shifted for energies, which are extrapolated from a Gaussian smearing of 0.2 eV. Each energy had a search for lower electronic states. rev-vdW-DF2's also tested for a magnet, and the other methods have spin only where it found one. Wavenumbers are with the slab held still, so by the reduced mass the stretch of a bond to one of its atoms is too low, by up to about half where that atom is much the lighter. Reactants and products are each at their lowest found, and apart, from runs that aren't among those timed here. Atoms count as bonded within 1.22 times the sum of their covalent radii plus 0.1 Å, and hollows of different stacking aren't told apart.", "search": "The learned potential PET-MAD began 18 scans and 40 guesses with the bonds half made, and refined the lowest, which it also tried at 24 other places. Another learned potential climbed from 32 copies of the lowest tops. DFT tried 3 of the lowest paths, and a lower one may exist. Moves between sites and conformers are taken to be faster than the step. One calculator jumped between all these structures, which is the likely cause of any warning on its trajectory's energy.", "known_errors": ["Against 15 barriers of small molecules on Ru, Rh, Ir and NiAl, derived from measurements (three are those of functionals that match molecular beams, one of them RPBE), the mean absolute error was 0.41 eV (46% of the mean size) in rev-vdW-DF2, 0.50 (55%) in r²SCAN+rVV10, 0.35 (39%) in optB88-vdW and 0.16 (18%) in RPBE. On average rev-vdW-DF2 put the 7 from the gas 0.56 eV (77%) too low, the 5 splittings on the surface 0.29 eV (31%) too low and the 3 recombinations 0.28 eV (22%) too high. In rev-vdW-DF2, 29 differences between them of over 0.2 eV (0.87 on average) were 58% off, and 86% had the right sign. So rev-vdW-DF2 missed our pass mark (0.2 eV and 25%, with differences under 50% off and 85% right in sign). RPBE met it. Trends between faces are barely tested. No measured case had a halogen, a precursor or a large ligand, or was on Mo or a silicide.", "In all 26 whole reactions that were checked against tabulated enthalpies (of metal halides, carbonyls and RuO₄), all four methods put the way from the gaseous precursor to the film too far uphill, by a mean 1.6 to 1.9 eV a molecule (47% to 57% of the mean size). Their spread doesn't show this error, and how it's shared among the steps is unknown.", "A random 162 steps were searched again on PET-MAD alone, about three times as hard and from another seed. In rev-vdW-DF2 its top was over 0.1 eV lower (about 14% of a typical barrier) in 24, and that much higher in 11. Only 10 of the lower ones were converged saddles that lead to the products, and those were at most 0.5 eV lower.", "As a test of the program alone, VASP made r²SCAN+rVV10 single points on the same structures for 1099 steps of smaller fragments without spin. Its barriers differed from our DFT code's by a mean 0.004 eV (0.6% of their mean size), and by at most 0.03."], "outcome": "In DFT a rough band between a minimum of the reactants and one of the products showed no saddle above both, so the top is the highest minimum on it.", "top_above_the_reactants_eV": {"rev-vdW-DF2": 0.76, "r²SCAN+rVV10": 0.65, "optB88-vdW": 0.85, "RPBE": 1.17, "range": "0.52 eV, 61% of their mean size (0.20 eV without RPBE)"}, "reaction_energy_eV": {"rev-vdW-DF2": -1.01, "r²SCAN+rVV10": -1.08, "optB88-vdW": -0.86, "RPBE": -0.66, "range": "0.42 eV, 47% of their mean size (0.22 eV without RPBE)", "signs": "agree"}, "rates": {"about": "By transition-state theory, at kT/h over the highest in free energy of the top and the two sides, with no tunnelling, diffusion or count of equivalent paths. Where two fragments meet, a constant is per site, and is to be multiplied by both coverages. The adsorbate's atoms vibrate harmonically on a rigid slab, with imaginary modes and those under 50 cm⁻¹ raised to that, which understates the entropy of what is loosely bound.", "°C": [200, 300, 400], "forward": {"rev-vdW-DF2_zero_point_change_to_the_top_eV": 0.01, "rev-vdW-DF2_prefactor_over_the_top_at_300_°C_per_s": "1.8e+12", "log10_rate_constant_per_s": {"rev-vdW-DF2": [4.0, 5.5, 6.6], "r²SCAN+rVV10": [5.2, 6.5, 7.4], "optB88-vdW": [3.0, 4.7, 5.9], "RPBE": [-0.3, 1.9, 3.5], "range": [5.5, 4.6, 3.9], "range_without_RPBE": [2.2, 1.8, 1.5]}}, "backward": {"rev-vdW-DF2_zero_point_change_to_the_top_eV": 0.02, "rev-vdW-DF2_prefactor_over_the_top_at_300_°C_per_s": "1.5e+12", "log10_rate_constant_per_s": {"rev-vdW-DF2": [-6.9, -3.6, -1.2], "r²SCAN+rVV10": [-6.6, -3.3, -0.9], "optB88-vdW": [-6.4, -3.1, -0.8], "RPBE": [-7.6, -4.1, -1.6], "range": [1.2, 1.0, 0.8], "range_without_RPBE": [0.5, 0.5, 0.4]}}}, "in_rev-vdW-DF2": {"apart": {"Mo(PF3)4*": "Mo to 1 Mo and 2 Si", "Mo(PF3)3*": "Mo to 3 Mo and 3 Si", "PF3*": "P to 1 Mo"}, "along_the_path": {"before": {"eV_against_the_top_on_the_structures_mesh": 0.0, "parting_Mo1–P11_Å": 2.4, "bonded": "Mo to 3 Si"}, "top": {"eV_against_the_top_on_the_structures_mesh": 0.0, "parting_Mo1–P11_Å": 2.4, "bonded": "Mo to 3 Si"}, "after": {"eV_against_the_top_on_the_structures_mesh": -0.83, "parting_Mo1–P11_Å": 3.87, "bonded": "Mo to 3 Mo and 3 Si; P to 1 Mo"}}, "at_the_top": {"bonds_to_the_slab_Å": {"Mo1–Si(s)": [2.6, 2.7, 3.07]}, "own_bonds_Å": {"Mo1–P3": 2.35, "F2–P3": 1.58, "P3–F4": 1.58, "P3–F5": 1.58, "Mo1–P7": 2.32, "F6–P7": 1.58, "P7–F8": 1.58, "P7–F9": 1.58, "Mo1–P11": 2.4, "F10–P11": 1.59, "P11–F12": 1.6, "P11–F13": 1.58, "Mo1–P15": 2.37, "F14–P15": 1.58, "P15–F16": 1.59, "P15–F17": 1.58}, "bader_charge_e": -0.21, "bader_charges_e": {"Mo1": 0.6, "F2": -0.78, "P3": 2.21, "F4": -0.8, "F5": -0.8, "F6": -0.79, "P7": 2.22, "F8": -0.8, "F9": -0.78, "F10": -0.79, "P11": 2.14, "F12": -0.82, "F13": -0.8, "F14": -0.81, "P15": 2.21, "F16": -0.81, "F17": -0.78}, "work_function_eV": {"clean": 4.94, "with_it": 5.17}, "largest_move_of_a_slab_atom_Å": 0.09, "wavenumbers_cm-1": "17 26 37 45 51 65 68 70 81 84 99 116 123 130 137 161 179 190 193 202 204 214 221 227 279 290 312 320 343 353 362 373 377 382 387 472 475 482 502 721 768 770 783 790 798 807 808 819 823 833 861", "structure_Å": "Mo1 0.00 0.00 1.60; F2 1.12 1.47 4.44; P3 1.16 1.61 2.86; F4 0.78 3.15 2.84; F5 2.73 1.77 2.75; F6 -1.88 2.34 3.18; P7 -1.63 0.78 3.06; F8 -3.15 0.35 2.94; F9 -1.50 0.48 4.60; F10 -0.85 -2.37 3.76; P11 -1.11 -2.04 2.22; F12 -0.71 -3.51 1.73; F13 -2.67 -2.25 2.29; F14 1.88 -2.82 2.37; P15 1.80 -1.24 2.52; F16 3.32 -0.93 2.16; F17 1.98 -1.21 4.09; Si(s) 0.99 -1.46 -0.91; Si(s) 0.36 2.13 -0.01; Si(s) -1.80 1.00 0.01"}}, "notes": ["Whatever has over nine atoms other than H is in a wider cell than the rest. Each energy is taken against its own cell's clean slab.", "Another path has a saddle in rev-vdW-DF2, at +0.59 eV from this top."], "run_times": ["a search for a fragment's poses with the learned potential PET-MAD (107 atoms): 1,192 s on 16 vCPUs (AMD EPYC).", "a search for a step's saddles with the learned potential PET-MAD (107 atoms): 997 s on 16 vCPUs (AMD EPYC).", "rev-vdW-DF2 search for a saddle and its ends in our DFT code, with the learned potential PET-MAD choosing the steps, 2 runs (107 atoms): 518 to 3,839 s each on 16 vCPUs (Intel Xeon).", "rev-vdW-DF2 relaxation of a slab in our DFT code (90 atoms): 49 s on 16 vCPUs (AMD EPYC).", "rev-vdW-DF2 single point on a slab in our DFT code, with a search for lower electronic states, 3 runs (90 to 107 atoms): 79 to 846 s each on 16 vCPUs (AMD EPYC, Intel Xeon).", "r²SCAN+rVV10 single point on a slab in our DFT code, with a search for lower electronic states, 2 runs (90 to 107 atoms): 182 to 347 s each on 16 vCPUs (AMD EPYC, Intel Xeon).", "optB88-vdW single point on a slab in our DFT code, with a search for lower electronic states, 2 runs (90 to 107 atoms): 58 to 248 s each on 16 vCPUs (AMD EPYC, Intel Xeon).", "RPBE single point on a slab in our DFT code, with a search for lower electronic states, 2 runs (90 to 107 atoms): 86 to 135 s each on 16 vCPUs (AMD EPYC, Intel Xeon).", "searches for saddles and their ends with a learned potential, and not DFT (107 atoms): 40 s on one shared H100.", "rev-vdW-DF2 force constants of an adsorbate by finite differences in our DFT code, 3 runs (107 atoms): 724 to 1,503 s each on 16 vCPUs (AMD EPYC, Intel Xeon)."]}